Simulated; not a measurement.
{"fragment": "CH3N(CH)NH2", "formula": "C2H6N2", "face": "W(110)", "about": "Part of a network of reactions for the thermal atomic layer deposition of W on itself. The slab was cut from the crystal at rev-vdW-DF2's lattice (a = 3.172 Å), and is 6.7 Å thick, with its lowest 50% of atoms held. In rev-vdW-DF2's tests of this slab with Cl, CO and an adatom, a finer k-mesh than the energies' moved an energy of adsorption by up to 0.04 eV (2.1%), a wider cell (where the site was the same) by 0.010 eV (0.5%), and more held layers by 0.02 eV (0.8%), where the percentages are of those energies' mean size.", "method": "Plane-wave PAW DFT. rev-vdW-DF2 made the structures and vibrations, from starts that learned potentials proposed, and r²SCAN+rVV10, optB88-vdW and RPBE are single points on those structures. optB88-vdW is close kin to rev-vdW-DF2, so their agreement shows little, and RPBE has no dispersion, so it binds large fragments too weakly. A star marks what is adsorbed. Each fragment is alone in its cell on a clean face, where a film that grows is crowded and rough. Energies are electronic, with no zero-point energy unless they say so. The slab is W64, with its lowest 32 atoms held, in a cell of 1.14 nm² by 25 Å, with a dipole correction. Its k-mesh is 3×3 for structures and 3×3 for energies, which are extrapolated from a Gaussian smearing of 0.2 eV. Each energy had a search for lower electronic states. rev-vdW-DF2's also tested for a magnet, and the other methods have spin only where it found one. Free molecules and solids were relaxed in rev-vdW-DF2 too, in cells and meshes of their own, and each method has one cutoff for them and the slab. Atoms count as bonded within 1.22 times the sum of their covalent radii plus 0.1 Å, and hollows of different stacking aren't told apart. Wavenumbers are with the slab held still, so by the reduced mass the stretch of a bond to one of its atoms is too low, by up to about half where that atom is much the lighter.", "search": "The learned potential PET-MAD relaxed 112 starts, which were made by docking it at random sites. It then tried 64 changes to the lowest. Another learned potential relaxed 144 more starts. DFT relaxed 2 of the proposed structures.", "known_errors": ["Against 9 binding energies of H, O and small molecules on Ru, Rh and Ir, derived from measurements, the mean absolute error was 0.33 eV (29% of the mean size) in rev-vdW-DF2, 0.49 (43%) in r²SCAN+rVV10, 0.33 (29%) in optB88-vdW and 0.29 (25%) in RPBE. In rev-vdW-DF2, all of them were too strong. RPBE's error is mostly that of NH₃ and two alkanes, which it binds too weakly or not at all. In rev-vdW-DF2, 7 differences between them of over 0.2 eV (0.61 on average) were 25% off, and 100% had the right sign. So rev-vdW-DF2 missed our pass mark (0.2 eV and 25%, with differences under 50% off and 85% right in sign). Trends between faces are barely tested. No measured case had a halogen, a precursor or a large ligand, or was on Mo or a compound.", "A random 75 early fragments were searched again, about three times as hard and from another seed. In rev-vdW-DF2 that found a state over 0.1 eV lower (3% of a mean formation energy) in 6 of them, by at most 0.8 eV. The larger ones among them had had about 50 to 65 starts on PET-MAD, where later ones have 112."], "first_starts_that_became_something_else_on_PET-MAD": {"CH3NCH* + NH2*": 1}, "formation_energy_eV": {"reaction": "2 CH4(g) + 2 NH3(g) → CH3N(CH)NH2* + 4 H2(g)", "rev-vdW-DF2": 1.39, "r²SCAN+rVV10": 1.51, "optB88-vdW": 1.46, "RPBE": 3.06, "range": "1.67 eV, 90% of their mean size (0.12 eV without RPBE)", "signs": "agree"}, "in_rev-vdW-DF2": {"bonded": "C to 3 W; N to 1 W (×2)", "bonds_to_the_slab_Å": {"C1–W(s)": [2.14, 2.28, 2.44], "N3–W(s)": [2.2], "N8–W(s)": [2.26]}, "own_bonds_Å": {"C1–N3": 1.49, "N3–C4": 1.47, "N3–N8": 1.46}, "bader_charge_e": -0.74, "bader_charges_e": {"C1": -0.47, "N3": -0.73, "C4": 0.29, "N8": -0.74}, "work_function_eV": {"clean": 5.02, "with_it": 3.84}, "d_band_centre_of_the_bonded_atoms_when_clean_eV": 0.0, "largest_move_of_a_slab_atom_Å": 0.11, "wavenumbers_cm-1": "137 146 188 240 283 299 346 447 505 541 575 627 774 860 1026 1052 1085 1175 1195 1252 1386 1422 1436 1527 2832 2918 3011 3044 3238 3352", "poses_and_their_eV_above_it_on_the_structures_mesh": [["C to 3 W; N to 1 W (×2)", 0.0], ["C to 3 W; N to 1 W (×2)", 0.42]], "structure_Å": "C1 0.00 0.00 1.57; H2 -0.53 0.63 2.32; N3 0.13 -1.38 2.11; C4 -0.61 -1.66 3.35; H5 -0.56 -2.74 3.57; H6 -1.66 -1.39 3.18; H7 -0.19 -1.08 4.19; N8 1.55 -1.72 2.22; H9 2.03 -1.02 2.81; H10 1.62 -2.66 2.64; W(s) -0.58 -1.85 0.08; W(s) -1.50 0.74 0.02; W(s) 1.31 0.76 0.05; W(s) 2.26 -1.89 0.08"}, "run_times": ["a search for a fragment's poses with the learned potential PET-MAD (74 atoms): 256 s on 16 vCPUs (Intel Xeon).", "relaxations with a learned potential, and not DFT (74 atoms): 16 s on one shared H100.", "rev-vdW-DF2 relaxation of a slab, 3 runs (64 to 74 atoms): 78 to 461 s each on 16 vCPUs (Intel Xeon).", "rev-vdW-DF2 single point on a slab, with a search for lower electronic states, 3 runs (64 to 74 atoms): 122 to 2,417 s each on 16 vCPUs (AMD EPYC, Intel Xeon).", "r²SCAN+rVV10 single point on a slab, with a search for lower electronic states, 2 runs (64 to 74 atoms): 151 to 297 s each on 16 vCPUs (AMD EPYC, Intel Xeon).", "optB88-vdW single point on a slab, with a search for lower electronic states, 2 runs (64 to 74 atoms): 45 to 120 s each on 16 vCPUs (AMD EPYC, Intel Xeon).", "RPBE single point on a slab, with a search for lower electronic states, 2 runs (64 to 74 atoms): 29 to 100 s each on 16 vCPUs (AMD EPYC, Intel Xeon).", "rev-vdW-DF2 force constants of an adsorbate by finite differences in the DFT code, 2 runs (74 atoms): 905 to 3,009 s each on 16 vCPUs (AMD EPYC, Intel Xeon)."]}